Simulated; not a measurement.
{"formula": "Cs2Sc2PaTe6", "space_group": "C2/m", "property": "orbital make-up of the electronic states", "method": {"name": "r²SCAN+rVV10, with Löwdin's projections of the states", "program": "our DFT code", "known_error": "In our tests on 61 crystals, our DFT code and VASP agreed within 0.05 eV on a centre and 1 point on a share nine times in ten, but another choice of orbitals often changes a share by 10 to 60% of itself, and typically moves a centre by 0.1 eV, or by 0.3 for an early metal's d and 0.7 for a metal's p."}, "notes": ["Our DFT code projects the states on free atoms' orbitals, made orthogonal by Löwdin's method, and our own script averages over energy, so counts and shares are approximate.", "A shell's centre is the mean energy of the middle 80% of its filled states, over all its element's atoms, and its marks are the means around their 10% and 90% points. Its count includes its share of the bonds, so a formally empty shell has one too.", "Energies are from the valence-band top, and states are counted down to −12 eV, or −17 for Cs 5p, Sc 3d, Pa 6d, Te 5s and Te 5p. A shell may have gaps between its marks, so its centre is a mean and needn't be a level. Weight in a distant band can pull a mark far out, and the centre too.", "In reality the 5f states of Pa are much changed by spin–orbit coupling and by correlation, which are left out, so their figures are only a rough guide.", "The shares of the highest filled and the lowest empty state are means over any states that are degenerate with them. Those within 0.3 eV can differ, since a flatter band nearby can outweigh that state.", "The rest of the states lies in shells that aren't named, such as most elements' outer s, or in no orbital, as between the atoms. Most metals' empty p shells aren't projected on, so their neighbours' counts and shares take in part of that weight.", "The empty d shell of Cs isn't projected on, so the other atoms' shares take in part of that weight.", "The d shells of Sc and Pa are wide enough to take in part of the neighbours' states, so their weight in the filled states can be too high.", "These states are calculated without spin–orbit coupling, which would split Cs 5p and Te 5p.", "The remaining notes are on the crystal's structure and ground state.", "Few compounds of Pa have been made, so a missing competing phase is likelier than usual.", "A partly filled 5f shell has several states in r²SCAN, and a calculation can end in one that is up to 0.1 eV per atom above the lowest, with another gap and another ranking of the magnetic orders.", "With moments on an open 5f shell, the gap in r²SCAN+rVV10 was typically one to two thirds of HSE06's in our tests, both without spin–orbit coupling, which may narrow them.", "With spin–orbit coupling a gap in r²SCAN+rVV10 is usually too narrow, so it needn't be nearer the real one than the gap without.", "r²SCAN+rVV10 can choose the wrong magnetic order, or give one to a crystal that really has none."], "caution": "The crystal's structure or ground state is in some doubt; see the notes after the results.", "values": {"filled_shells": {"Cs 5p": {"electrons_per_atom": 6.0, "centre_eV": -9.59, "lower_mark_eV": -10.0, "upper_mark_eV": -9.4}, "Sc 3d": {"electrons_per_atom": 1.6, "centre_eV": null, "lower_mark_eV": null, "upper_mark_eV": -1.8}, "Pa 6d": {"electrons_per_atom": 2.5, "centre_eV": null, "lower_mark_eV": null, "upper_mark_eV": -2.0}, "Pa 5f": {"electrons_per_atom": 1.8, "centre_eV": -0.73, "lower_mark_eV": -2.5, "upper_mark_eV": 0.0}, "Te 5s": {"electrons_per_atom": 1.7, "centre_eV": -11.05, "lower_mark_eV": -11.5, "upper_mark_eV": -9.8}, "Te 5p": {"electrons_per_atom": 4.7, "centre_eV": -2.56, "lower_mark_eV": -3.8, "upper_mark_eV": -1.5}}, "shares_within_0.3_eV_of_the_valence_band_top_percent": {"Pa 5f": 98, "Sc 3d": 1, "Te 5p": 1}, "shares_within_0.3_eV_of_the_conduction_band_bottom_percent": {"Sc 3d": 47, "Pa 5f": 31, "Pa 6d": 11, "Te 5p": 5, "Te 5s": 1, "the rest": 7}, "shares_of_the_highest_filled_state_percent": {"Pa 5f": 99}, "shares_of_the_lowest_empty_state_percent": {"Sc 3d": 55, "Pa 6d": 26, "Te 5p": 8, "Te 5s": 1, "the rest": 11}, "other_spins_edge_below_the_valence_band_top_eV": 0.77, "other_spins_edge_above_the_conduction_band_bottom_eV": 0.08, "top_and_bottom_have_opposite_spins": false}, "structure": {"cell": {"a": 7.429, "b": 12.929, "c": 9.363, "beta": 104.87}, "sites": [["Cs", "4g", 0, 0.1626, 0], ["Sc", "4h", 0, 0.3326, 0.5], ["Pa", "2c", 0, 0, 0.5], ["Te", "4i", 0.2892, 0, 0.3142], ["Te", "8j", 0.2343, 0.172, 0.6857]], "relaxed_in": "r²SCAN+rVV10", "starting_structure": "a calculated one from the Alexandria database"}, "ground_state": {"method": "r²SCAN+rVV10", "program": "our DFT code", "energy_above_hull_meV_per_atom": 7, "magnetic_order": "ferromagnetic", "kind_of_order_is_decided_in_this_method": false}, "notes_on_the_results": {"notes": ["Part of Sc 3d lies far down, among the s bands, which pull its lower mark down to −6.9 eV, and can pull its centre too, which comes out at −2.59 eV, so neither is given as a value.", "Part of Pa 6d lies far down, among the s bands, which pull its lower mark down to −11.1 eV, and can pull its centre too, which comes out at −3.92 eV, so neither is given as a value.", "The highest energy at which Cs 5p holds most of the states is −9.33 eV, and the next band begins 4.90 eV above that.", "The remaining notes are on the crystal's structure and ground state.", "The ground state's moments on protactinium are the spins alone, without the orbital moments that spin–orbit coupling brings. The real moments on protactinium, and their order, may be quite different, or they may vanish.", "The magnetic order is undecided, since the lowest states are too close to rank with confidence."]}, "run_times": {"this_property": ["Our DFT code, r²SCAN+rVV10 single point with density of states (11 atoms, 100 k-points, 486-point k-mesh for the density of states, spin-polarised): 3.0 min on 16 vCPUs (Intel Xeon)."]}}